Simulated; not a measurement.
{"formula": "ScMo4", "space_group": "I4/m", "property": "orbital make-up of the electronic states", "method": {"name": "r²SCAN, with Löwdin's projections of the states", "program": "our DFT code", "known_error": "In our tests on 61 crystals, our DFT code and VASP agreed within 0.05 eV on a centre and 1 point on a share nine times in ten, but another choice of orbitals often changes a share by 10 to 60% of itself, and typically moves a centre by 0.1 eV, or by 0.3 for an early metal's d and 0.7 for a metal's p."}, "notes": ["Our DFT code projects the states on free atoms' orbitals, made orthogonal by Löwdin's method, and our own script averages over energy, so counts and shares are approximate.", "A shell's centre is the mean energy of the middle 80% of its filled states, over all its element's atoms, and its marks are the means around their 10% and 90% points. Its count includes its share of the bonds, so a formally empty shell has one too.", "Energies are from the Fermi level, and states are counted down to −17 eV. A shell may have gaps between its marks, so its centre is a mean and needn't be a level. Weight in a distant band can pull a mark far out, and the centre too.", "Densities of states are of both spins, and are converged to about 5%, except beside narrow peaks and in dips. Those at the Fermi level are averaged over about 0.1 eV, so beside a steep edge they take in its tail.", "The rest of the states lies in shells that aren't named, such as most elements' outer s, or in no orbital, as between the atoms. Most metals' empty p shells aren't projected on, so their neighbours' counts and shares take in part of that weight.", "The d shell of Sc is wide enough to take in part of the neighbours' states, so its weight in the filled states and at the Fermi level can be too high."], "values": {"filled_shells": {"Sc 3d": {"electrons_per_atom": 1.9, "centre_eV": -1.77, "lower_mark_eV": -3.7, "upper_mark_eV": -0.3}, "Mo 4d": {"electrons_per_atom": 5.2, "centre_eV": -2.31, "lower_mark_eV": -4.0, "upper_mark_eV": -0.7}}, "states_at_the_fermi_level_per_eV_per_atom": 0.82, "mean_states_per_eV_per_atom_in_ranges_from_the_fermi_level": {"−1.5 to 0 eV": 1.07, "−0.3 to 0 eV": 0.77, "0 to 0.3 eV": 0.74, "0 to 1.5 eV": 0.68}, "shares_at_the_fermi_level_percent": {"Mo 4d": 67, "Sc 3d": 17, "the rest": 15}, "states_at_the_fermi_level_per_eV_per_atom_of_its_element": {"Sc 3d": 0.71, "Mo 4d": 0.69}}, "structure": {"cell": {"a": 7.187, "c": 3.181}, "sites": [["Sc", "2a", 0, 0, 0], ["Mo", "8h", 0.1884, 0.3933, 0]], "relaxed_in": "r²SCAN", "starting_structure": "a calculated one from the Alexandria database"}, "ground_state": {"method": "r²SCAN", "program": "our DFT code", "energy_above_hull_meV_per_atom": 54, "magnetic_order": "none"}, "notes_on_the_results": {"notes": ["Within 1.5 eV of the Fermi level the density of states, per eV and atom and averaged over about 0.1 eV, is highest (1.39) at −1.40 eV. Within 1.5 eV of the Fermi level it is lowest (0.47) at +0.60 eV."]}, "run_times": {"this_property": ["Our DFT code, r²SCAN single point with density of states (5 atoms, 12×12×12 k-mesh, 23×23×23 k-mesh for the density of states): 26 s on 16 vCPUs (AMD EPYC)."]}}